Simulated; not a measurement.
{"material": "amorphous Al₄₀Hf₃₆Ta₂₄ oxide", "nominal_atomic_percent": {"Al": 13.7, "Hf": 12.33, "O": 65.75, "Ta": 8.22}, "how_its_cells_were_made": "The learned potential PET-MAD-S 1.6 cooled 6 melts of about 100 atoms (starting temperature 4100 to 4500 K) at 90 to 99 K/ps, with its pressure corrected to DFT's, to 45% of their starting temperature, and then to 300 K in a few ps. VASP, in r²SCAN+rVV10 without spin, then relaxed each glass's atoms and volume at 0 K. Springs kept the hot anions from pairing. So fast a quench leaves more disorder than a real glass has, and the composition may really crystallise or unmix.", "cell": "Number 4 of 6. One cell's values scatter about the glass's.", "atoms_in_the_cell": {"Al": 14, "Hf": 12, "O": 65, "Ta": 8}, "structure": {"method": "A learned potential's quench, last relaxed in r²SCAN+rVV10 by our DFT code.", "cubic_cell_side_angstrom": 10.428, "positions_angstrom": {"Al": [[3.34, 2.05, 1.05], [3.38, 4.73, 6.5], [1.96, 5.03, 1.89], [1.57, 0.19, 5.51], [8.45, 7.37, 7.77], [4.84, 6.22, 2.39], [7.9, 9.5, 3.54], [5.73, 4.46, 4.7], [6.52, 0.56, 7.27], [5.4, 1.87, 2.85], [9.97, 10.11, 8.18], [9.63, 1.7, 3.25], [4.62, 0.19, 5.37], [9.17, 0.98, 5.91]], "Hf": [[1.49, 10.12, 2.6], [3.42, 4.46, 9.69], [9.26, 5.3, 10.35], [10.29, 1.55, 0.31], [10.02, 6.89, 2.73], [0.65, 3.09, 7.88], [4.0, 1.77, 8.15], [0.69, 7.98, 10.35], [5.11, 9.44, 2.47], [6.36, 5.14, 7.76], [8.15, 9.34, 0.16], [5.62, 7.78, 5.62]], "O": [[2.4, 2.79, 8.82], [6.39, 3.02, 3.84], [5.04, 5.71, 6.15], [10.01, 0.41, 2.09], [4.6, 2.75, 10.19], [9.76, 2.62, 6.25], [3.06, 0.92, 4.63], [2.75, 0.3, 6.96], [2.9, 8.01, 9.98], [0.65, 5.9, 0.99], [1.49, 3.94, 3.25], [8.07, 5.92, 8.78], [5.18, 5.84, 9.43], [0.8, 1.44, 4.15], [6.49, 8.45, 3.97], [9.16, 8.36, 3.53], [3.97, 8.94, 5.2], [1.64, 6.57, 3.22], [9.67, 5.76, 4.45], [1.38, 9.19, 4.45], [4.49, 3.89, 7.81], [0.16, 1.31, 8.67], [4.27, 6.81, 3.96], [5.16, 1.51, 6.48], [2.29, 3.62, 0.73], [0.99, 8.86, 8.47], [7.05, 3.38, 8.46], [0.83, 8.47, 1.8], [2.14, 8.06, 6.55], [10.39, 4.86, 6.95], [7.22, 9.75, 1.89], [8.54, 0.61, 4.3], [6.17, 5.26, 3.06], [10.13, 9.9, 10.2], [9.27, 2.7, 1.74], [8.72, 5.41, 2.01], [0.19, 6.47, 9.03], [4.44, 8.11, 7.97], [8.9, 3.27, 3.95], [3.49, 0.12, 9.29], [5.88, 1.01, 8.86], [5.55, 0.45, 3.88], [4.04, 3.92, 4.92], [5.25, 7.62, 1.39], [7.27, 4.54, 5.86], [6.36, 8.7, 9.78], [9.11, 7.56, 0.58], [4.59, 0.68, 1.51], [3.78, 2.65, 2.74], [6.56, 2.35, 1.57], [9.8, 7.36, 6.64], [3.2, 8.98, 2.71], [8.66, 8.91, 8.53], [6.97, 7.06, 6.93], [8.21, 0.7, 7.28], [8.17, 1.12, 10.21], [3.62, 5.56, 1.3], [1.83, 1.07, 1.08], [2.44, 5.39, 8.13], [2.13, 3.2, 6.23], [0.08, 10.41, 6.44], [10.16, 3.62, 9.67], [5.98, 9.64, 6.35], [2.19, 5.92, 5.68], [7.52, 4.11, 0.38]], "Ta": [[4.85, 7.64, 9.87], [9.14, 4.38, 5.5], [2.87, 9.19, 8.16], [0.96, 6.62, 7.23], [2.57, 7.59, 4.54], [2.53, 2.83, 4.3], [6.73, 2.36, 10.0], [7.65, 3.82, 2.38]]}}, "density": {"method": "The volume that VASP's r²SCAN+rVV10 gave after the learned potential's quench.", "known_error": "It was 4% from the measured density (root mean square) in 45 oxide glasses and dense films.", "g_per_cm3": 7.33}, "thermal_conductivity": {"method": "Calculated by the harmonic theory of Allen and Feldman, in r²SCAN+rVV10 without spin, by our plane-wave PAW DFT code. That relaxed the cell's atoms again at its volume, to 0.003 eV/Å, and found its force constants by perturbation theory, at 500 eV and Γ. They were interpolated to 4×4×4 wavevectors, with the long-ranged forces of the Born charges. A mode's diffusivity sums its couplings to the others by the heat flux, and we gave that sum's delta function a Gaussian's standard deviation of 1.3 meV, which is four spacings of the lower half of the modes. The modes have Bose–Einstein statistics, and the structure is frozen at every temperature. Anharmonicity, the long free paths of sound waves, any electrons' heat and a film's interfaces are left out.", "known_error": "It usually reads low, and it failed its check on films. For about 55 bulk oxide glasses at room temperature, it gave a median 0.8 of the measured value, and 0.65 to 1.1 for eight in ten. About a quarter of those were measured as diffusivities, which we multiplied by our own heat capacities. For 19 oxide and nitride films the median was 0.8 too, but that range was 0.5 to 1.6, and it predicted the changes between one laboratory's films no better than assuming none. In–Zn and In–Ga–Zn oxides read 0.45 to 0.75, and no oxide of Hf or Zr could be checked. Other temperatures are nearly unchecked, and the cold values can be much lower still, as Si₃N₄'s was at 100 K.", "at_300_k_w_per_m_k": 0.858, "along_x_y_and_z_at_300_k_w_per_m_k": [0.875, 0.79, 0.908], "by_temperature_w_per_m_k": {"100 K": 0.373, "150 K": 0.545, "200 K": 0.68, "250 K": 0.782, "300 K": 0.858, "400 K": 0.955, "500 K": 1.01, "600 K": 1.04}}, "dielectric_response": {"method": "Perturbation theory in r²SCAN+rVV10 by our DFT code, on a shifted 2×2×2 mesh, with the ions' part from the harmonic modes at Γ. One soft mode can dominate that part in a cell.", "known_error": "These weren't themselves checked against measurements. In 356 oxide cells both constants were a median 2% above those of a method in VASP, whose static constant erred by about 25% against measured oxides. That one was 1.6 to 1.8 times too high for five of nine films with much La or Zr, and only 0.4 to 0.6 of the four highest measured constants, those of Nb₂O₅, SrTa₂O₆, LaLuO₃ and a bismuth borate.", "electronic_dielectric_constant": 4.02, "static_dielectric_constant": 16.9, "mean_born_charges_e": {"Al": 3.06, "Hf": 5.02, "O": -2.28, "Ta": 5.6}}, "run_times": ["r²SCAN+rVV10 relaxation, perturbation theory with a field and Allen–Feldman sums in our DFT code (99 atoms): 509 s on 16 vCPUs (AMD EPYC)."]}